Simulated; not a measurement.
{"formula": "YTi2Sn", "space_group": "Cmcm", "property": "relaxed structure and formation energy", "method": {"name": "r²SCAN", "program": "dft", "known_error": "On alloys and other crystals with few anions or none in our tests, it missed measured formation enthalpies by 0.05 eV per atom and volumes by 1.5% on average. Its competing phases and elements may have used one too. Put on one zero, their energies agreed within 0.13 meV per atom in nine of ten, but about one magnetic run in fifty ended in another state."}, "notes": ["A learned potential took the relaxation's first steps, and DFT finished it. No distortion of lower symmetry was looked for, except any that an order of spins or orbitals brings, so the crystal may be unstable against one.", "The values with spin–orbit coupling rest on a further run, with no atom moved and the spins started along c. All the others leave it out.", "The hull is built from a list of measured and predicted phases of these elements, in the same method. Most of those were relaxed by a learned potential and then loosely by DFT, which in a few left the potential's cell as it was.", "In our tests the cohesive energies of 22 transition metals missed by 0.4 eV per atom on average, and a compound carries its elements' errors in proportion.", "The states at the Fermi level are averaged over about 0.1 eV.", "A label such as Ti1 counts that element's sites, in the structure's order.", "The formation energy is relative to hcp Y (ferromagnetic in r²SCAN, unlike the real metal; the moments lower that metal by about 40 meV per Y atom), ω-Ti (lower in r²SCAN than its usual form) and grey Sn.", "Our list of phases has no other structure of this formula, so none was compared.", "r²SCAN puts grey tin, the reference for Sn, about 0.1 eV per atom too far below white tin, the metal (against the real difference in Mehl et al., arXiv:2010.07168). So a metal's formation energy can be about 0.1 eV too high for each Sn atom, as our fit to measured intermetallics also finds, with a wide scatter. That changes its energy above the hull only where elemental Sn is a competing phase."], "caution": "Some of these results are doubtful; see the notes after them.", "structure": {"cell": {"a": 4.208, "b": 20.285, "c": 4.209}, "sites": [["Y", "4c", 0, 0.1894, 0.25], ["Ti", "4c", 0, 0.5466, 0.25], ["Ti", "4c", 0, 0.9535, 0.25], ["Sn", "4c", 0, 0.3502, 0.25]], "relaxed_in": "r²SCAN", "before_relaxation": {"source": "a guess, made by putting other elements into another crystal's structure, and relaxing or resizing it with learned potentials", "space_group": "Cmcm", "cell": {"a": 4.235, "b": 20.295, "c": 4.237}, "sites": [["Y", "4c", 0, 0.1875, 0.25], ["Ti", "4c", 0, 0.5481, 0.25], ["Ti", "4c", 0, 0.9548, 0.25], ["Sn", "4c", 0, 0.3481, 0.25]]}}, "values": {"formation_energy_eV_per_atom": -0.483, "energy_above_hull_meV_per_atom": 1, "cohesive_energy_eV_per_atom": 4.67, "band_gap_eV": 0.0, "states_at_fermi_level_per_eV_per_atom": 0.47, "unenhanced_sommerfeld_coefficient_mJ_per_K2_per_mol_of_atoms": 1.1, "density_g_per_cm3": 5.61, "volume_Å3_per_atom": 22.46, "magnetic_order": "ferromagnetic", "kind_of_order_is_decided_in_this_method": false, "net_moment_μB_per_formula_unit": 0.36, "formation_energy_with_spin_orbit_eV_per_atom": -0.485, "band_gap_with_spin_orbit_eV": 0.0, "states_at_fermi_level_with_spin_orbit_per_eV_per_atom": 0.46, "dimensions_of_bonding": 3, "is_polar": false, "nearest_neighbours_Å": {"Ti–Ti": 2.83, "Ti–Sn": 2.97, "Y–Sn": 3.08}, "neighbours": {"Y": "5 Sn (4 at 3.08 and 1 at 3.26 Å), 4 Ti at 3.58 Å and 4 Y at 3.86 Å", "Ti1": "8 Ti (4 at 2.83 and 4 at 2.98 Å), 2 Sn at 2.97 Å and 2 Y at 3.58 Å", "Ti2": "8 Ti (4 at 2.83 and 4 at 2.98 Å), 2 Sn at 2.97 Å and 2 Y at 3.58 Å [cuboctahedron]", "Sn": "4 Ti at 2.97 Å and 5 Y (4 at 3.08 and 1 at 3.26 Å)"}, "lowest_mixture_of_other_formulas": [{"formula": "Y5Sn3", "space_group": "P6_3/mcm", "share_of_atoms": 0.4, "formation_energy_eV_per_atom": -0.866, "structure_is_from": "the Materials Project"}, {"formula": "Ti3Sn", "space_group": "Pm-3n", "share_of_atoms": 0.4, "formation_energy_eV_per_atom": -0.344, "structure_is_by_analogy": true}, {"formula": "Ti", "share_of_atoms": 0.2}], "energy_above_that_mixture_meV_per_atom": 1}, "notes_on_the_results": {"notes": ["The relaxed crystal is itself among the listed phases, one built by analogy with a form of YZr₂Sn.", "The magnetic order is undecided, since a rougher run with opposed spins, which are slight within the atomic spheres, ended near or below parallel spins and wasn't followed up. DFT often gives a metal weak moments that the real one lacks, so this one's may not be real."]}, "run_times": {"relaxation_and_ground_state": ["The learned potential PET-MAD, first guess at the structure, which DFT may not use (8 atoms): 11 s on 4 vCPUs (AMD EPYC).", "r²SCAN single point, 6 runs (8 atoms): from 11 s (240 k-points, light settings) to 52 s (240 k-points, spin-polarised, light settings) on 4 vCPUs (AMD EPYC), summing to 2.4 min.", "r²SCAN single point, 5 runs (spin-polarised): from 16 s (8 atoms, 560 k-points) to 45 s (16 atoms, 120 k-points, light settings) on 16 vCPUs (AMD EPYC), summing to 2.5 min.", "r²SCAN relaxation, 2 runs (8 atoms, 200 k-points, 5 steps): 11 s and 21 s (spin-polarised) on 16 vCPUs (AMD EPYC).", "r²SCAN single point with band energies (8 atoms, 560 k-points, bands at 254 k-points, spin-polarised): 28 s on 16 vCPUs (AMD EPYC).", "r²SCAN single point with density of states (8 atoms, 100 k-points, 800-point k-mesh for the density of states, spin-polarised): 14 s on 16 vCPUs (AMD EPYC).", "r²SCAN+SOC single point with density of states (8 atoms, 100 k-points, 800-point k-mesh for the density of states): 1.8 min on 16 vCPUs (AMD EPYC).", "Together these used 98 vCPU-minutes."]}}